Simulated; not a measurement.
{"formula": "Ba3AgGa4", "space_group": "Pmmn", "property": "Bader charges", "method": {"name": "r²SCAN, with Bader's analysis of the density", "program": "our DFT code", "known_error": "In our tests on over 100 crystals, our DFT code's and VASP's mean charges of an element differed by 0.01 e in the median, and by about 0.3 e at most, in perchlorates, where our DFT code's match a calculation with all the electrons."}, "notes": ["Sites are numbered by element in the order of the structure's list, and are given only where an element's atoms differ by 0.05 e or more.", "A Bader charge is not an oxidation state: in a salt it's usually smaller, and in an alloy it also counts how the atoms share the space.", "Our own script averages the atoms' charges, and gives any maximum of the density on a bond between two like atoms of a non-metal or metalloid to those atoms.", "Electrons between the atoms, as in an electride, count as an atom's unless the density has a maximum there."], "values": {"mean_charges_e": {"Ba": 1.18, "Ag": -0.7, "Ga": -0.71}, "charges_of_unlike_sites_e": {"Ga1": -0.79, "Ga2": -0.63}, "mean_basin_volumes_Å3": {"Ba": 31.2, "Ag": 25.6, "Ga": 31.0}}, "structure": {"origin_choice": 2, "cell": {"a": 6.243, "b": 12.355, "c": 6.299}, "sites": [["Ba", "2a", 0.25, 0.25, 0.0526], ["Ba", "4e", 0.25, 0.498, 0.6813], ["Ag", "2b", 0.25, 0.75, 0.8134], ["Ga", "4e", 0.25, 0.6352, 0.1835], ["Ga", "4f", 0.5147, 0.25, 0.5481]], "relaxed_in": "r²SCAN", "starting_structure": "a calculated one from the Alexandria database"}, "ground_state": {"method": "r²SCAN", "program": "our DFT code", "energy_above_hull_meV_per_atom": 80, "magnetic_order": "none"}, "run_times": {"this_property": ["Our DFT code, r²SCAN single point with Bader charges (16 atoms, 180 k-points): 10 s on 16 vCPUs (AMD EPYC)."]}}